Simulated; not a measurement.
{"step": "Mo((CH3)3CN)2(N(CH3)2)2* → Mo((CH3)3CN)2(CH3NCH2)(N(CH3)2)* + H*", "face": "Mo₅Si₃(110)", "about": "Part of a network of reactions for the thermal atomic layer deposition of Mo5Si3 on itself. The slab was cut from the crystal at rev-vdW-DF2's lattice (a = 9.661, c = 4.905 Å), and is 6.8 Å thick, with its lowest 39% of atoms held and Si outermost. In rev-vdW-DF2 it had the lowest surface energy of 18 endings of 3 low-index faces that aren't polar, each in its smallest cell, at chemical potentials midway between those of the film's equilibria with its two neighbouring solids. In rev-vdW-DF2's tests of this slab with Cl, CO and an adatom, a finer k-mesh than the energies' moved an energy of adsorption by up to 0.01 eV (0.7%), a wider cell (where the site was the same) by 0.010 eV (0.5%), and more held layers by 0.11 eV (5.8%), where the percentages are of those energies' mean size.", "method": "Plane-wave PAW DFT in our DFT code. rev-vdW-DF2 made the structures and vibrations, from starts that learned potentials proposed, and r²SCAN+rVV10, optB88-vdW and RPBE are single points on those structures. optB88-vdW is close kin to rev-vdW-DF2, so their agreement shows little, and RPBE has no dispersion, so it binds large fragments too weakly. A star marks what is adsorbed. Each fragment is alone in its cell on a clean face, where a film that grows is crowded and rough. Energies are electronic, with no zero-point energy unless they say so. The slab is Mo50Si40, with its lowest 35 atoms held, in a cell of 1.68 nm² by 27.5 Å, with a dipole correction. Its k-mesh is 2×2 shifted for structures and 3×3 shifted for energies, which are extrapolated from a Gaussian smearing of 0.2 eV. Each energy had a search for lower electronic states. rev-vdW-DF2's also tested for a magnet, and the other methods have spin only where it found one. Wavenumbers are with the slab held still, so by the reduced mass the stretch of a bond to one of its atoms is too low, by up to about half where that atom is much the lighter. Reactants and products are each at their lowest found, and apart, from runs that aren't among those timed here. For a metal complex that any cycle doses, a whole silane, H2, O2, O3 and N2O, that is only among the forms in which it lands from the gas. Free molecules and solids were relaxed in rev-vdW-DF2 too, in cells and meshes of their own, and each method has one cutoff for them and the slab. Atoms count as bonded within 1.22 times the sum of their covalent radii plus 0.1 Å, and hollows of different stacking aren't told apart.", "search": "The learned potential PET-MAD began 18 scans and 40 guesses with the bonds half made, and refined the lowest, which it also tried at 24 other places. Another learned potential climbed from 32 copies of the lowest tops. DFT tried 3 of the lowest paths, and a lower one may exist. Moves between sites and conformers are taken to be faster than the step. One calculator jumped between all these structures, which is the likely cause of any warning on its trajectory's energy.", "known_errors": ["Against 15 barriers of small molecules on Ru, Rh, Ir and NiAl, derived from measurements (three are those of functionals that match molecular beams, one of them RPBE), the mean absolute error was 0.41 eV (46% of the mean size) in rev-vdW-DF2, 0.50 (55%) in r²SCAN+rVV10, 0.35 (39%) in optB88-vdW and 0.16 (18%) in RPBE. On average rev-vdW-DF2 put the 7 from the gas 0.56 eV (77%) too low, the 5 splittings on the surface 0.29 eV (31%) too low and the 3 recombinations 0.28 eV (22%) too high. In rev-vdW-DF2, 29 differences between them of over 0.2 eV (0.87 on average) were 58% off, and 86% had the right sign. So rev-vdW-DF2 missed our pass mark (0.2 eV and 25%, with differences under 50% off and 85% right in sign). RPBE met it. Trends between faces are barely tested. No measured case had a halogen, a precursor or a large ligand, or was on Mo or a silicide.", "In all 26 whole reactions that were checked against tabulated enthalpies (of metal halides, carbonyls and RuO₄), all four methods put the way from the gaseous precursor to the film too far uphill, by a mean 1.6 to 1.9 eV a molecule (47% to 57% of the mean size). Their spread doesn't show this error, and how it's shared among the steps is unknown.", "A random 162 steps were searched again on PET-MAD alone, about three times as hard and from another seed. In rev-vdW-DF2 its top was over 0.1 eV lower (about 14% of a typical barrier) in 24, and that much higher in 11. Only 10 of the lower ones were converged saddles that lead to the products, and those were at most 0.5 eV lower.", "As a test of the program alone, VASP made r²SCAN+rVV10 single points on the same structures for 1099 steps of smaller fragments without spin. Its barriers differed from our DFT code's by a mean 0.004 eV (0.6% of their mean size), and by at most 0.03."], "outcome": "The top is a saddle that was converged on DFT's forces, with a negative curvature along its mode. DFT relaxations from its two sides gave the structures before and after it. Those could stop at 0.05 eV/Å, so either may be a shelf and no true minimum.", "top_above_the_reactants_eV": {"rev-vdW-DF2": 1.0, "r²SCAN+rVV10": 1.12, "optB88-vdW": 1.22, "RPBE": 2.36, "range": "1.36 eV, 95% of their mean size (0.22 eV without RPBE)"}, "top_above_the_free_molecule_eV": {"rev-vdW-DF2": -1.28, "r²SCAN+rVV10": -1.49, "optB88-vdW": -1.22, "RPBE": 2.6, "range": "4.09 eV, 248% of their mean size (0.27 eV without RPBE)", "signs": "differ, but only by RPBE's"}, "reaction_energy_eV": {"rev-vdW-DF2": -0.07, "r²SCAN+rVV10": 0.0, "optB88-vdW": 0.1, "RPBE": 1.29, "range": "1.36 eV, 373% of their mean size (0.17 eV without RPBE)", "signs": "differ"}, "rates": {"about": "By transition-state theory, at kT/h over the highest in free energy of the top and the two sides, with no tunnelling, diffusion or count of equivalent paths. Where two fragments meet, a constant is per site, and is to be multiplied by both coverages. The adsorbate's atoms vibrate harmonically on a rigid slab, with imaginary modes and those under 50 cm⁻¹ raised to that, which understates the entropy of what is loosely bound.", "°C": [200, 300, 400], "forward": {"rev-vdW-DF2_zero_point_change_to_the_top_eV": -0.18, "rev-vdW-DF2_prefactor_over_the_top_at_300_°C_per_s": "6.0e+10", "log10_rate_constant_per_s": {"rev-vdW-DF2": [2.1, 3.6, 4.6], "r²SCAN+rVV10": [0.8, 2.6, 3.8], "optB88-vdW": [-0.2, 1.7, 3.0], "RPBE": [-12.4, -8.4, -5.5], "range": [14.5, 12.0, 10.1], "range_without_RPBE": [2.3, 1.9, 1.6]}}, "backward": {"rev-vdW-DF2_zero_point_change_to_the_top_eV": -0.02, "rev-vdW-DF2_prefactor_over_the_top_at_300_°C_per_s": "4.1e+12", "log10_rate_constant_per_s": {"rev-vdW-DF2": [1.3, 3.3, 4.7], "r²SCAN+rVV10": [0.8, 2.9, 4.4], "optB88-vdW": [0.8, 2.9, 4.4], "RPBE": [1.3, 3.3, 4.7], "range": [0.5, 0.4, 0.3], "range_without_RPBE": [0.5, 0.4, 0.3]}}, "from_the_gas": {"about": "Of an ideal gas that is trapped at every collision, and then either leaves or takes this step, on 15 sites a nm².", "collisions_per_site_and_s_at_10_Pa": [4500.0, 4100.0, 3700.0], "log10_chance_per_collision": {"rev-vdW-DF2": [0.0, -0.4, -1.8], "r²SCAN+rVV10": [0.0, 0.0, -0.4], "optB88-vdW": [0.0, -0.7, -2.2], "RPBE": [-38.9, -34.2, -30.8], "range": [38.9, 34.2, 30.4], "range_without_RPBE": [0.0, 0.7, 1.8]}}}, "in_rev-vdW-DF2": {"apart": {"Mo((CH3)3CN)2(N(CH3)2)2*": "Mo to 1 Si; N to 1 Si (×2)", "Mo((CH3)3CN)2(CH3NCH2)(N(CH3)2)*": "Mo to 2 Mo and 3 Si; C to 1 Mo; N to 1 Mo (×2); N to 2 Si; H to 1 Mo", "H*": "H to 2 Mo"}, "along_the_path": {"before": {"eV_against_the_top_on_the_structures_mesh": -0.53, "parting_C35–H38_Å": 1.14, "bonded": "Mo to 2 Mo and 3 Si; N to 2 Si; N to 1 Mo (×2); C to 1 Mo (×2); H to 1 Mo (×2)"}, "top": {"eV_against_the_top_on_the_structures_mesh": 0.0, "parting_C35–H38_Å": 1.6, "bonded": "Mo to 2 Mo and 3 Si; N to 2 Si; N to 1 Mo (×2); C to 1 Mo; H to 1 Mo (×2)"}, "after": {"eV_against_the_top_on_the_structures_mesh": -0.24, "parting_C35–H38_Å": 2.27, "bonded": "Mo to 2 Mo and 3 Si; N to 2 Si; N to 1 Mo (×2); C to 1 Mo (×2); H to 1 Mo and 1 Si; H to 1 Mo"}}, "at_the_top": {"bonds_to_the_slab_Å": {"Mo1–Si(s)": [2.5, 3.04, 3.08], "Mo1–Mo(s)": [3.19, 3.27], "N29–Si(s)": [1.91, 1.95], "N34–Mo(s)": [2.16], "C35–Mo(s)": [2.33], "H38–Mo(s)": [1.78], "N43–Mo(s)": [2.21], "H45–Mo(s)": [2.02]}, "own_bonds_Å": {"C2–C6": 1.54, "C6–C7": 1.55, "C6–C11": 1.54, "Mo1–N15": 1.77, "C6–N15": 1.46, "C16–C20": 1.53, "C20–C21": 1.54, "C20–C25": 1.54, "Mo1–N29": 2.16, "C20–N29": 1.53, "Mo1–N34": 2.29, "C30–N34": 1.47, "N34–C35": 1.46, "Mo1–N43": 2.28, "C39–N43": 1.47, "N43–C44": 1.46}, "bader_charge_e": -1.65, "bader_charges_e": {"Mo1": 1.53, "C2": 0.03, "C6": 0.38, "C7": 0.03, "C11": 0.02, "N15": -1.0, "C16": 0.02, "C20": 0.3, "C21": 0.01, "C25": 0.01, "N29": -1.61, "C30": 0.31, "N34": -1.08, "C35": 0.08, "C39": 0.31, "N43": -1.07, "C44": 0.27}, "work_function_eV": {"clean": 4.94, "with_it": 3.68}, "d_band_centre_of_the_bonded_atoms_when_clean_eV": -0.32, "largest_move_of_a_slab_atom_Å": 0.25, "wavenumbers_cm-1": "935i 62 67 81 87 96 101 109 123 139 141 174 190 200 206 211 219 220 233 237 250 260 267 273 278 283 287 292 299 308 315 320 330 359 365 383 391 396 419 449 456 482 490 496 528 540 544 559 565 676 756 756 786 846 886 895 897 901 906 926 927 928 978 1004 1007 1009 1012 1028 1053 1074 1083 1090 1104 1111 1140 1150 1155 1163 1170 1186 1201 1202 1208 1303 1338 1342 1344 1346 1368 1369 1372 1375 1387 1390 1412 1418 1418 1421 1422 1423 1425 1433 1436 1439 1443 1445 1446 1451 1455 1462 1518 1684 2587 2881 2885 2896 2911 2928 2931 2935 2942 2945 2949 2949 2956 2960 2975 2987 2994 3001 3011 3012 3014 3018 3021 3022 3037 3038 3040 3049 3050", "structure_Å": "Mo1 0.00 0.00 1.30; C2 0.32 2.15 4.67; H3 0.94 1.29 4.94; H4 0.92 2.87 4.11; H5 -0.01 2.64 5.60; C6 -0.93 1.70 3.87; C7 -1.73 0.77 4.82; H8 -2.70 0.49 4.40; H9 -1.92 1.30 5.76; H10 -1.16 -0.14 5.04; C11 -1.78 2.94 3.52; H12 -1.21 3.64 2.90; H13 -2.69 2.66 2.97; H14 -2.08 3.46 4.44; N15 -0.55 1.00 2.65; C16 1.08 -1.83 3.99; H17 1.39 -2.35 4.90; H18 1.50 -0.81 4.00; H19 -0.01 -1.75 3.99; C20 1.57 -2.60 2.76; C21 3.09 -2.74 2.80; H22 3.61 -1.77 2.82; H23 3.38 -3.28 3.72; H24 3.47 -3.32 1.94; C25 0.99 -4.02 2.78; H26 -0.11 -4.03 2.75; H27 1.36 -4.62 1.93; H28 1.30 -4.53 3.70; N29 1.12 -1.84 1.50; C30 2.87 1.09 2.34; H31 2.44 1.40 3.31; H32 3.15 0.03 2.41; H33 3.79 1.67 2.16; N34 1.88 1.30 1.26; C35 1.51 2.70 1.29; H36 2.40 3.35 1.40; H37 0.86 2.91 2.16; H38 0.14 3.24 0.65; C39 -2.31 -2.04 2.40; H40 -3.29 -2.52 2.25; H41 -2.31 -1.57 3.40; H42 -1.54 -2.82 2.39; N43 -2.04 -1.02 1.37; C44 -3.06 0.00 1.56; H45 -2.83 0.94 0.98; H46 -4.08 -0.39 1.38; H47 -3.05 0.43 2.58; Si(s) -0.51 0.97 -0.94; Mo(s) -1.90 -1.49 -0.78; Mo(s) 2.32 0.89 -0.81; Si(s) 0.22 -2.76 0.04; Si(s) 2.31 -1.58 0.03; Mo(s) 1.03 3.36 -0.88; Mo(s) -3.33 0.93 -0.98"}}, "notes": ["Whatever has over nine atoms other than H is in a wider cell than the rest. Each energy is taken against its own cell's clean slab.", "In RPBE the reactant lies above the free molecule at this structure, so that method's rates here mean little."], "run_times": ["a search for a fragment's poses with the learned potential PET-MAD (137 atoms): 2,046 s on 16 vCPUs (AMD EPYC).", "a search for a step's saddles with the learned potential PET-MAD (137 atoms): 3,082 s on 16 vCPUs (AMD EPYC).", "rev-vdW-DF2 search for a saddle and its ends in our DFT code, with the learned potential PET-MAD choosing the steps, 2 runs (137 atoms): 1,870 to 2,466 s each on 16 vCPUs (AMD EPYC, Intel Xeon).", "rev-vdW-DF2 relaxation of a slab in our DFT code (90 atoms): 49 s on 16 vCPUs (AMD EPYC).", "rev-vdW-DF2 single point on a slab in our DFT code, with a search for lower electronic states, 2 runs (90 atoms): 149 to 664 s each on 16 vCPUs (Intel Xeon).", "r²SCAN+rVV10 single point on a slab in our DFT code, with a search for lower electronic states, 2 runs (90 to 137 atoms): 187 to 687 s each on 16 vCPUs (AMD EPYC, Intel Xeon).", "optB88-vdW single point on a slab in our DFT code, with a search for lower electronic states, 2 runs (90 to 137 atoms): 125 to 204 s each on 16 vCPUs (Intel Xeon).", "RPBE single point on a slab in our DFT code, with a search for lower electronic states, 2 runs (90 to 137 atoms): 66 to 165 s each on 16 vCPUs (AMD EPYC, Intel Xeon).", "searches for saddles and their ends with a learned potential, and not DFT (137 atoms): 26 s on one shared H100.", "rev-vdW-DF2 single point on a slab in our DFT code, with a search for lower electronic states (137 atoms): 377 s on 32 vCPUs (AMD EPYC).", "rev-vdW-DF2 force constants of an adsorbate by finite differences in our DFT code, 8 runs (137 atoms): 1,682 to 4,575 s each on 16 vCPUs (AMD EPYC, Intel Xeon)."]}